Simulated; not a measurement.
{"formula": "Sc4Cu3Ga", "space_group": "R-3m", "property": "Bader charges", "method": {"name": "r²SCAN, with Bader's analysis of the density", "program": "our DFT code", "known_error": "In our tests on over 100 crystals, our DFT code's and VASP's mean charges of an element differed by 0.01 e in the median, and by about 0.3 e at most, in perchlorates, where our DFT code's match a calculation with all the electrons."}, "notes": ["Sites are numbered by element in the order of the structure's list, and are given only where an element's atoms differ by 0.05 e or more.", "A Bader charge is not an oxidation state: in a salt it's usually smaller, and in an alloy it also counts how the atoms share the space.", "Our own script averages the atoms' charges, and gives any maximum of the density on a bond between two like atoms of a non-metal or metalloid to those atoms.", "Electrons between the atoms, as in an electride, count as an atom's unless the density has a maximum there."], "structure": {"cell": {"a": 4.616, "c": 22.637}, "sites": [["Sc", "6c", 0, 0, 0.1223], ["Sc", "6c", 0, 0, 0.3726], ["Cu", "3a", 0, 0, 0], ["Cu", "6c", 0, 0, 0.2486], ["Ga", "3b", 0, 0, 0.5]], "relaxed_in": "r²SCAN", "starting_structure": "a calculated one from the Alexandria database"}, "values": {"mean_charges_e": {"Sc": 1.49, "Cu": -1.47, "Ga": -1.55}, "charges_of_unlike_sites_e": {"Cu1": -1.59, "Cu2": -1.41}, "mean_basin_volumes_Å3": {"Sc": 11.7, "Cu": 22.4, "Ga": 25.2}}, "ground_state": {"method": "r²SCAN", "program": "our DFT code", "energy_above_hull_meV_per_atom": 6, "magnetic_order": "none"}, "run_times": {"this_property": ["Our DFT code, r²SCAN single point with Bader charges (8 atoms, 864 k-points): 24 s on 4 vCPUs (AMD EPYC)."]}}